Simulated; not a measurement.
{"formula": "Tl3BiPo", "space_group": "P2_1/m", "property": "optical response and colour of a metal", "method": {"name": "r²SCAN+rVV10", "program": "dft", "known_error": "In our tests on 21 metals, its reflectance near 633 nm missed the measured one by 4 percentage points in the median, but by 19 to 28 in copper, TiN and AuAl₂, and in an earlier test by 38 in VN."}, "notes": ["The spectrum is that of independent particles, without local fields or spin–orbit coupling. The free electrons' damping isn't calculated, but taken as 0.1 eV. The transitions between bands are smeared by 0.1 eV, and their lifetimes, which would smooth peaks and dips, are left out.", "A reflectance is a flat surface's at normal incidence, and the colour is that of its mirror reflection in daylight. They and ε are means over polarisations. The film is free-standing and has that mean ε, and the sunlight is AM1.5G. The sphere is far smaller than the wavelength, and a value for a range is a mean over photon energy. The dip is the lowest clear local minimum from 390 to 750 nm, and its place is only rough.", "The remaining notes are on the crystal's structure and ground state.", "Nearly all the compounds of Po from which the hull is built are copies of like elements' compounds, so a missing competing phase is likelier than usual."], "structure": {"cell": {"a": 7.142, "b": 4.689, "c": 10.343, "beta": 95.13}, "sites": [["Tl", "2e", -0.0049, 0.25, 0.2307], ["Tl", "2e", 0.2654, 0.25, 0.9351], ["Tl", "2e", 0.5044, 0.25, 0.3642], ["Bi", "2e", 0.1354, 0.25, 0.5416], ["Po", "2e", 0.6827, 0.25, 0.8302]], "relaxed_in": "r²SCAN+rVV10", "starting_structure": "a guess, made by putting other elements into another crystal's structure, with its cell estimated from like compounds, by learned potentials and a fit to DFT's volumes"}, "values": {"unscreened_plasma_energy_of_free_electrons_eV": null, "polarisation_of_plasmon_and_onset": "none, as they are those of the mean ε", "lowest_plasmon_eV": null, "interband_onset_eV": null, "reflectance_percent": {"450 nm": 58, "550 nm": 56, "633 nm": 56, "650 nm": 56}, "permittivity_at_633_nm": {"ε1": 5.3, "ε2": 28}, "dip_in_reflectance": {"wavelength_nm": 560, "reflectance_percent": 56}, "interband_ε2": {"0.5 eV": 9.6, "0.75 eV": 17, "1 eV": 21, "1.25 eV": 38, "1.5 eV": 35, "2 eV": 28, "3 eV": 19, "5 eV": 4.4}, "colour_CIELAB": {"L*": 80, "a*": 1, "b*": -2, "C*": 2}, "sunlight_absorbed_by_an_opaque_piece_percent": 43, "daylight_through_a_10_nm_film_percent": 17, "width_of_hyperbolic_range_eV": 0.0, "absorption_of_a_small_sphere_in_water_um2_per_um3": {"400 to 700 nm": 11, "700 to 1350 nm": 2.9}, "mean_interband_ε2_from_800_to_2500_nm": 25}, "ground_state": {"method": "r²SCAN+rVV10", "program": "dft", "energy_above_hull_meV_per_atom": 27, "magnetic_order": "none"}, "notes_on_the_results": {"notes": ["In this method it is a semimetal, whose few free carriers depend on how the Fermi level is smeared. Their plasma energy comes out about 1.0 eV (1.1 nearly perpendicular to the bc plane, 1.0 along b and 0.9 at 5° from c), which is too rough to count as a value, and the plasmon gets none either.", "Up to 8 eV, the mean ε₂ of the transitions between bands has a local peak of 39 at 1.3 eV. It is already over 1 at 0.3 eV, the lowest energy that is looked at, so no onset is given.", "At 633 nm, by axis, ε is 1.2 + 29i at 34° from c, 6.3 + 35i along b and 8.5 + 20i at 29° from a. Depending on the polarisation, the reflectance runs from 49 to 60%, a contrast of 11 points.", "The absorption of a small sphere of it in water has no strong, clear peak between 0.5 and 5 eV, but rises to 115 μm² per μm³ by 5 eV. The sphere's plasmon needs ε₁ near −3.5 and a small ε₂.", "From 2.16 eV to 3.05 eV, ε₁ is negative for one polarisation and positive for another. But to count as hyperbolic it has to be larger in size than ε₂ in both, and no such range is 0.05 eV wide. Within that stretch it comes nearest at 2.63 eV, where ε is −6.3 + 26i along b and 4.8 + 20i at 32° from c.", "The remaining notes are on the crystal's structure and ground state.", "Spin–orbit coupling takes the ground state's density of states at the Fermi level from 0.08 to 0.18 per eV per atom."]}, "run_times": {"this_property": ["r²SCAN+rVV10 single point with independent-particle optics (10 atoms, 192 k-points, 92 empty bands, k·p interpolation between the k-points): 25 min on 16 vCPUs (Intel Xeon)."]}}